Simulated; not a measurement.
{"material": "amorphous Ta₇₉La₁₄Al₇ oxide", "family": "optical oxide films and glasses", "design": {"base": "Ta", "second": "Al", "second_percent": 7, "third": "La", "third_percent": 14, "fourth": null, "fourth_percent": 0}, "nominal_atomic_percent": {"Al": 2.13, "La": 4.26, "O": 69.6, "Ta": 24.01}, "method": "One cell of this glass, which learned potentials quenched from the melt and DFT then relaxed. One cell's values scatter about the glass's. Springs kept the hot anions from pairing. So fast a quench leaves more disorder than a real glass has, and the composition may really crystallise or unmix. VASP then calculated the cells in r²SCAN+rVV10 at one k-point, without spin. A cell counts as relaxed if no force is over 0.15 eV/Å. A learned potential proposes how the ions follow a strain or a field, and directions in which it slides are pinned. That can leave one cell's modulus a fifth too high. The moduli are Voigt's averages, an upper bound. Neighbours are counted within 1.32 times the cation's usual distance to its three nearest anions, and their means are over the cations. The mean bond length averages each kind of bond's median. The formation energy is from the elements' crystals and molecules, whose runs had their own cutoff and k-meshes, with no correction. The electrons' responses are plain r²SCAN's. The spectrum is of independent electrons on a finer mesh, with the empty bands raised by HSE06's shift. Tauc's line is fitted where α is 30,000 to 200,000 per cm, and no gap is given where it ends well below the cells' lowest transitions. The index is at 633 nm, from ε∞ in a finite field, with that spectrum's dispersion.", "check_against_measurements": {"summary": "Against measurements on dense films and bulk glasses of oxides and oxynitrides, this method's mean error, and its root-mean-square error in a change, were: density 1% low and 5% (45 cases); Young's modulus 18% low and 21% (29 cases); index 1% high and 3% (34 cases); dielectric constant κ 3% low and 37% (76 cases); Tauc gap 13% low and 23% (31 cases, and 1 with no value). Over amorphous materials of all sorts, they were 1% high and 2% for 50 bond lengths, and 1% high and 13% for 53 coordination numbers. No formation energy or thermal conductivity was compared.", "properties": {"density": {"bar": "met", "least_change_taken_as_resolved": "12%"}, "Young's modulus": {"bar": "missed, with an error in a change of 21% (23% among films), against a bar of 11% and 64% for predicting no change", "least_change_taken_as_resolved": "26%"}, "refractive index": {"bar": "missed, with an error in a change of 4.1% among films, against a bar of 3.5% and 19% for predicting no change", "least_change_taken_as_resolved": "7%"}, "dielectric constant κ": {"bar": "missed, with an error in a change of 37% (45% among films), against a bar of 15% and 90% for predicting no change", "least_change_taken_as_resolved": "57%"}, "Tauc gap": {"bar": "missed, with an error in a change of 23%, against a bar of 9% and 39% for predicting no change", "least_change_taken_as_resolved": "26%"}, "mean bond length": {"bar": "missed, with an error in a change of 2.7% among films, against a bar of 2% and 22% for predicting no change", "least_change_taken_as_resolved": "4%"}, "mean coordination number": {"bar": "missed, with an error in a change of 13% (15% among films), against a bar of 10% and 69% for predicting no change", "least_change_taken_as_resolved": "17%"}}}, "atoms_in_the_cell": {"Al": 2, "La": 4, "O": 69, "Ta": 24}, "density_g_per_cm3": 7.306, "youngs_modulus_gpa": 84.888, "mean_coordination": 5.633, "mean_bond_length_angstrom": 2.049, "formation_energy_ev_per_atom": -3.136, "static_dielectric_constant": 18.781, "refractive_index": 2.048, "tauc_gap_ev": 4.928, "bulk_modulus_gpa": 69.441, "shear_modulus_gpa": 32.744, "electronic_dielectric_constant": 4.041, "hse06_gap_between_levels_at_gamma_ev": 4.882, "failures": [], "structure_from_the_learned_potential": {"cubic_cell_side_angstrom": 11.171, "positions_angstrom": {"Al": [[4.112, 1.031, 6.015], [8.124, 3.933, 7.577]], "La": [[7.592, 4.522, 3.784], [10.37, 3.248, 0.556], [5.18, 6.454, 0.885], [0.781, 7.069, 0.261]], "O": [[2.761, 7.908, 1.227], [3.079, 2.236, 10.331], [0.302, 10.326, 5.164], [3.993, 7.43, 5.325], [7.114, 1.112, 7.544], [0.695, 11.107, 8.019], [2.386, 0.049, 0.713], [6.001, 4.279, 0.186], [0.614, 5.062, 2.006], [6.184, 7.629, 7.147], [6.553, 3.969, 8.46], [0.619, 3.799, 4.336], [3.328, 4.899, 0.946], [10.588, 0.791, 0.882], [6.24, 9.143, 5.036], [10.671, 6.762, 9.044], [8.374, 3.486, 1.635], [7.38, 6.854, 9.812], [2.6, 1.602, 5.369], [5.566, 1.33, 4.955], [4.457, 2.175, 7.297], [7.381, 9.817, 9.799], [11.037, 1.686, 6.178], [2.464, 5.426, 3.647], [5.237, 4.985, 6.201], [1.299, 9.958, 2.576], [5.085, 1.528, 1.011], [1.186, 8.875, 10.037], [4.999, 7.816, 10.03], [8.608, 11.104, 5.811], [9.398, 2.795, 7.859], [7.728, 1.651, 10.799], [9.358, 0.427, 8.947], [1.041, 4.718, 10.479], [11.037, 5.822, 5.891], [3.934, 10.506, 5.927], [7.456, 3.32, 6.033], [3.478, 4.5, 8.81], [0.564, 8.379, 7.294], [8.98, 4.225, 10.138], [6.29, 2.79, 2.794], [0.349, 2.223, 9.803], [10.445, 8.206, 2.081], [3.156, 8.529, 7.672], [3.768, 11.071, 3.04], [0.279, 1.35, 3.514], [1.241, 3.12, 7.726], [9.542, 6.595, 0.31], [9.648, 5.926, 3.308], [8.03, 8.245, 3.669], [9.711, 10.413, 3.379], [3.081, 10.793, 9.142], [8.715, 1.931, 4.34], [7.31, 6.076, 1.965], [5.547, 9.814, 7.969], [5.556, 0.84, 9.666], [8.699, 8.126, 7.439], [7.4, 8.698, 1.375], [2.834, 4.306, 5.936], [4.49, 10.085, 0.39], [4.854, 8.627, 2.576], [0.951, 7.445, 3.987], [1.434, 2.532, 1.441], [8.906, 5.513, 7.729], [5.184, 5.465, 3.486], [6.486, 11.167, 2.882], [3.554, 2.796, 3.084], [7.663, 6.262, 5.391], [9.838, 8.139, 5.29]], "Ta": [[3.993, 5.653, 4.852], [0.232, 5.709, 3.955], [7.395, 1.436, 5.683], [3.238, 9.63, 1.736], [1.489, 2.974, 5.8], [1.689, 9.559, 8.447], [7.452, 0.461, 9.323], [2.355, 4.074, 2.201], [1.95, 3.468, 9.504], [7.787, 7.998, 5.697], [9.006, 5.958, 9.642], [4.885, 3.926, 7.684], [10.379, 7.167, 7.101], [6.79, 2.827, 0.868], [6.515, 9.352, 3.019], [4.609, 8.911, 6.551], [3.948, 0.485, 10.518], [11.024, 9.061, 3.85], [10.712, 1.514, 8.214], [8.688, 7.355, 1.901], [4.882, 1.422, 2.905], [6.373, 8.347, 8.999], [0.885, 0.662, 1.857], [10.148, 0.573, 4.724]]}}, "structure_relaxed_by_dft": {"cubic_cell_side_angstrom": 11.124, "positions_angstrom": {"Al": [[4.041, 0.997, 6.035], [8.049, 3.904, 7.563]], "La": [[7.543, 4.503, 3.776], [10.296, 3.225, 0.55], [5.175, 6.402, 0.852], [0.791, 7.033, 0.222]], "O": [[2.763, 7.867, 1.198], [3.087, 2.257, 10.296], [0.303, 10.314, 5.153], [3.967, 7.398, 5.286], [7.087, 1.105, 7.498], [0.736, 11.086, 7.939], [2.392, 0.049, 0.699], [5.973, 4.225, 0.19], [0.585, 5.054, 1.993], [6.147, 7.56, 7.128], [6.466, 3.953, 8.414], [0.63, 3.783, 4.278], [3.276, 4.897, 0.902], [10.515, 0.775, 0.864], [6.205, 9.119, 5.021], [10.625, 6.749, 9.019], [8.338, 3.453, 1.673], [7.326, 6.816, 9.825], [2.568, 1.577, 5.319], [5.47, 1.31, 4.968], [4.375, 2.145, 7.306], [7.38, 9.762, 9.797], [10.966, 1.719, 6.131], [2.421, 5.41, 3.638], [5.256, 4.944, 6.109], [1.31, 9.917, 2.583], [5.066, 1.511, 1.03], [1.177, 8.888, 9.979], [4.964, 7.804, 9.977], [8.562, 11.035, 5.748], [9.339, 2.786, 7.858], [7.756, 1.616, 10.778], [9.338, 0.385, 8.867], [0.978, 4.711, 10.43], [11.016, 5.765, 5.879], [3.823, 10.43, 5.965], [7.408, 3.289, 6.011], [3.426, 4.538, 8.753], [0.596, 8.334, 7.246], [8.884, 4.188, 10.101], [6.257, 2.77, 2.813], [0.354, 2.202, 9.771], [10.439, 8.166, 2.074], [3.189, 8.418, 7.703], [3.75, 11.013, 3.054], [0.291, 1.364, 3.485], [1.234, 3.104, 7.687], [9.52, 6.527, 0.325], [9.593, 5.928, 3.304], [8.011, 8.225, 3.669], [9.689, 10.376, 3.327], [3.11, 10.77, 9.063], [8.679, 1.949, 4.317], [7.276, 6.063, 1.947], [5.595, 9.793, 7.901], [5.566, 0.877, 9.63], [8.659, 8.1, 7.445], [7.425, 8.698, 1.372], [2.861, 4.271, 5.93], [4.497, 10.049, 0.37], [4.852, 8.596, 2.563], [0.98, 7.433, 3.996], [1.421, 2.518, 1.414], [8.858, 5.477, 7.704], [5.143, 5.434, 3.407], [6.494, 0.046, 2.915], [3.533, 2.826, 3.099], [7.649, 6.239, 5.383], [9.813, 8.111, 5.294]], "Ta": [[3.982, 5.619, 4.806], [0.24, 5.702, 3.943], [7.33, 1.409, 5.646], [3.251, 9.585, 1.727], [1.468, 2.953, 5.758], [1.719, 9.524, 8.385], [7.446, 0.441, 9.291], [2.321, 4.064, 2.177], [1.933, 3.473, 9.468], [7.753, 7.981, 5.687], [8.954, 5.925, 9.614], [4.805, 3.916, 7.61], [10.343, 7.132, 7.079], [6.76, 2.771, 0.877], [6.515, 9.342, 2.997], [4.589, 8.848, 6.528], [3.951, 0.505, 10.463], [11.008, 9.034, 3.844], [10.684, 1.513, 8.165], [8.68, 7.32, 1.911], [4.838, 1.427, 2.938], [6.364, 8.314, 8.966], [0.875, 0.648, 1.824], [10.097, 0.593, 4.672]]}}, "run_times": ["melt and quench on the learned potential PET-MAD-S 1.6 (with VASP's single points, to correct its pressure), 6 runs (98 to 99 atoms): 8,064 to 13,897 s each on 4 vCPUs (AMD EPYC).", "r²SCAN+rVV10 relaxation in VASP, 6 runs (98 to 99 atoms): 634 to 4,164 s each on 16 vCPUs (AMD EPYC).", "r²SCAN response to a field in VASP, 4 runs (98 to 99 atoms): 1,457 to 3,545 s each on 16 vCPUs (AMD EPYC, Intel Xeon).", "r²SCAN+rVV10 force constants in VASP, 4 runs (98 to 99 atoms): 847 to 2,436 s each on 16 vCPUs (AMD EPYC).", "r²SCAN+rVV10 elastic constants in VASP, 6 runs (98 to 99 atoms): 1,095 to 2,403 s each on 16 vCPUs (AMD EPYC, Intel Xeon).", "HSE06 levels in VASP, 4 runs (98 to 99 atoms): 264 to 620 s each on 16 vCPUs (AMD EPYC, Intel Xeon).", "r²SCAN optical spectrum in VASP, 4 runs (98 to 99 atoms): 631 to 1,606 s each on 16 vCPUs (AMD EPYC, Intel Xeon)."]}